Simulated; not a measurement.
{"formula": "AlTe", "space_group": "R-3m", "property": "effective masses", "method": {"name": "r²SCAN+rVV10 without spin–orbit coupling or phonons, as the bare bands' conductivity masses, averaged over each edge's carriers at 300 K", "program": "The DFT code and BoltzTraP2 26.3.1", "known_error": "In our tests against HSE06 with spin–orbit coupling, r²SCAN's mean masses were 8% off for the electrons of 12 semiconductors and 13% off for the holes of nine, which were mostly too light."}, "notes": ["A carrier's mass is the harmonic mean over directions.", "The distance to the next band is the least at one k-point, among the states within 0.1 eV of the edge.", "Spin–orbit coupling on its heavy atoms can change the masses markedly.", "Coordinates of k are in the reciprocal axes of the conventional cell.", "The remaining notes are on the crystal's structure and ground state.", "The gap in r²SCAN+rVV10 is typically 20 to 30% too narrow, by our tests."], "values": {"electron_mass_mₑ": 0.42, "electron_masses_by_direction_mₑ": {"in the ab plane": 0.52, "along c": 0.3}, "electron_density_of_states_mass_mₑ": 1.4, "effective_density_of_conduction_states_at_300_K_per_cm3": 4.1e+19, "conduction_bottom_at": "zone-boundary point k = (0, 0.5, 1)", "distance_to_the_next_conduction_band_eV": 0.44, "hole_mass_mₑ": 0.4, "hole_masses_by_direction_mₑ": {"in the ab plane": 1.3, "along c": 0.17}, "hole_density_of_states_mass_mₑ": 0.66, "effective_density_of_valence_states_at_300_K_per_cm3": 1.3e+19, "valence_top_at": "zone-boundary point k = (0, 0, 1.5)", "distance_to_the_next_valence_band_eV": 1.23}, "structure": {"cell": {"a": 4.095, "c": 25.921}, "sites": [["Al", "6c", 0, 0, 0.0492], ["Te", "6c", 0, 0, 0.2356]], "relaxed_in": "r²SCAN+rVV10", "starting_structure": "a calculated one from the Alexandria database"}, "ground_state": {"method": "r²SCAN+rVV10", "program": "dft", "energy_above_hull_meV_per_atom": 4, "magnetic_order": "none"}, "notes_on_the_results": {"notes": ["The remaining notes are on the crystal's structure and ground state.", "The crystal's relaxation began in space group C2/m with 4 atoms in the primitive cell, and ended within 0.03 Å of the higher symmetry of space group R-3m."]}, "run_times": {"this_property": ["r²SCAN+rVV10 single point with band energies, 3 runs (4 atoms, 72 k-points): from 13 s (bands at 116 k-points) to 19 s (bands at 260 k-points) on 4 vCPUs (Intel Xeon), summing to 50 s.", "r²SCAN+rVV10 single point with band energies, 2 runs (4 atoms, 72 k-points, bands at 320 k-points): 5 to 6 s each on 16 vCPUs.", "BoltzTraP2, band interpolation and Boltzmann transport (4 atoms, 3 bands, 621 irreducible k-points): 7 s on 4 vCPUs (Intel Xeon).", "Together these used 6.7 vCPU-minutes."]}}